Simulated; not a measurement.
{"formula": "AgCu3F9", "space_group": "P2_1", "property": "magnetic ground state among collinear orders", "method": {"name": "r²SCAN+U (U = 3 eV on Cu)", "program": "dft", "known_error": "It can choose the wrong order, or give one to a crystal that really has none, and on three antiferromagnets of divalent Cu in our tests, r²SCAN with a U made the strongest coupling 1.3 to 1.9 times the measured one. Its competing phases and elements may have used any of our builds. Put on one zero, their energies agreed within 0.13 meV per atom in nine of ten, but about one magnetic run in fifty ended in another state."}, "notes": ["The moments are spins alone, and a site's is that within a sphere whose radius is about 0.4 of its atom's shortest bond.", "A label such as Cu1 counts that element's sites, in the structure's order.", "Where Cu is beyond divalent, the gap and the moments can be false: r²SCAN with a U gave both to LaCuO₃, whose films are paramagnetic metals (Wang et al., arXiv:2504.07369, 2025)."], "caution": "Some of these results are doubtful; see the notes after them.", "values": {"magnetic_order": "antiferromagnetic", "kind_of_order_is_decided_in_this_method": true, "net_moment_μB_per_formula_unit": 0.0, "site_moments_μB": {"Ag": [0.55, -0.55], "Cu1": [1.18, -1.18], "Cu3": [0.8, -0.8], "Cu2": [0.81, -0.81], "F7": [0.04, -0.04], "F9": [0.08, -0.08], "F2": [0.14, -0.14], "F3": [0.05, -0.05], "F5": [0.04, -0.04], "F4": [0.06, -0.06], "F6": [0.05, -0.05], "F8": [0.06, -0.06]}, "list_of_orders": [{"order": "the ground state's order (spins opposed in all of the Cu–Cu pairs at 3.17 Å, half of the Ag–Cu pairs at 3.32 Å, all of the Cu–Cu pairs at 3.50 Å, all at 3.63 Å, all at 3.66 Å, all at 3.69 Å, none at 3.71 Å and all of the Ag–Ag pairs at 3.93 Å)", "energy_meV_per_magnetic_atom": -35}, {"order": "spins opposed in all of the Cu–Cu pairs at 3.17 Å, half of the Ag–Cu pairs at 3.32 Å, all of the Cu–Cu pairs at 3.50 Å, all at 3.63 Å, all at 3.66 Å, all at 3.69 Å, all at 3.71 Å and all of the Ag–Ag pairs at 3.93 Å", "energy_meV_per_magnetic_atom": -29}, {"order": "spins opposed in none of the Cu–Cu pairs at 3.17 Å, half of the Ag–Cu pairs at 3.32 Å, all of the Cu–Cu pairs at 3.50 Å, all at 3.63 Å, all at 3.66 Å, all at 3.69 Å, all at 3.71 Å and all of the Ag–Ag pairs at 3.93 Å", "energy_meV_per_magnetic_atom": -29}, {"order": "spins opposed in all of the Cu–Cu pairs at 3.17 Å, none of the Ag–Cu pairs at 3.32 Å, half of the Cu–Cu pairs at 3.50 Å, none at 3.63 Å, all at 3.66 Å, none at 3.69 Å, half at 3.71 Å and all of the Ag–Ag pairs at 3.93 Å", "energy_meV_per_magnetic_atom": -19.9}, {"order": "parallel spins", "energy_meV_per_magnetic_atom": 0}, {"order": "Ag opposed to Cu (spins opposed in none of the Cu–Cu pairs at 3.17 Å, all of the Ag–Cu pairs at 3.32 Å, none of the Cu–Cu pairs at 3.50 Å, none at 3.63 Å, none at 3.66 Å, none at 3.69 Å, none at 3.71 Å and none of the Ag–Ag pairs at 3.93 Å)", "energy_meV_per_magnetic_atom": 4.1}]}, "structure": {"cell": {"a": 5.317, "b": 7.315, "c": 8.084, "beta": 97.38}, "sites": [["Ag", "2a", 0.0487, 0, 0.4171], ["Cu", "2a", 0.0015, 0.7204, 0.0042], ["Cu", "2a", 0.4637, 0.2166, 0.6922], ["Cu", "2a", 0.4656, 0.722, 0.6949], ["F", "2a", 0.1014, 0.9698, 0.979], ["F", "2a", 0.1221, 0.2801, 0.7949], ["F", "2a", 0.1326, 0.66, 0.8017], ["F", "2a", 0.2516, 0.6511, 0.4956], ["F", "2a", 0.276, 0.2805, 0.4838], ["F", "2a", 0.3192, 0.2772, 0.1146], ["F", "2a", 0.3193, 0.9738, 0.6548], ["F", "2a", 0.3229, 0.658, 0.115], ["F", "2a", 0.3838, 0.9598, 0.3038]], "relaxed_in": "r²SCAN+U (U = 3 eV on Cu)", "starting_structure": "a calculated one from the Alexandria database"}, "ground_state": {"method": "r²SCAN+U", "program": "dft", "energy_above_hull_meV_per_atom": 49}, "notes_on_the_results": {"notes": ["By their coarse meshes of k-points, the list's energies can be several meV off.", "The crystal's relaxation began in space group P2_1/m with 26 atoms in the primitive cell, and didn't keep that symmetry.", "Spins are opposed in all of the Cu2–Cu3 pairs at 3.20 Å and in all of the Ag–Cu3 pairs at 3.21 Å. The pairs that F bridges at over 140° are Cu–F–Cu at 3.54 Å (143°) and 3.66 Å (144°), all opposed; Ag–F–Cu at 4.35 Å (154°), all parallel; and Ag–F–Cu at 4.54 Å (148°), all opposed.", "This is the lowest state found from 59 collinear starts. The list's distances and energies, per Ag or Cu atom, are from rougher runs with fewer k-points, on the structure to which parallel spins first relaxed. With the two compared states relaxed and with the full k-points, this state lies 39 meV per Ag or Cu atom below parallel spins. The list leaves out further states, from −29 up. In the list, the state at 0 is a metal.", "Parallel spins gain 14.2 meV per Ag or Cu atom by a distortion that changes the crystal's symmetry, to which an opposed order led, and the comparison allows for that.", "The electrons with a U may settle in several states, and this is the lowest that a search found in this cell.", "The crystal has moments on Ag, which has no U, and in our tests on such compounds the gap in r²SCAN+U was typically a third of HSE06's."]}}